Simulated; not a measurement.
{"formula": "Hg2TeS", "space_group": "P-4m2", "property": "electric field gradients and quadrupole couplings", "method": {"name": "r²SCAN+rVV10", "program": "dft", "known_error": "These runs use's own PAW data, which differ from the ground state's."}, "notes": ["The gradients are for atoms at rest. Vzz is the tensor's principal value of largest size. A coupling is the size of eQVzz/h, for the isotope's tabulated quadrupole moment Q (Stone, IAEA, INDC(NDS)-0833, 2021).", "Spin–orbit coupling is left out, which can move the gradients at and beside Hg and Te. In our tests it moved some heavy elements' by next to nothing, and Bi's in Bi₂Se₃ by over half.", "We haven't compared a gradient at Hg with measurement, so the known error doesn't cover it."], "caution": "Some of these results are doubtful; see the notes after them.", "values": {"sites": {"Hg": {"Vzz_1e21_V_per_m2": -2.22, "asymmetry": 0.34, "Vzz_axis": "at right angles to c", "isotope": "201Hg", "quadrupole_coupling_size_MHz": 20.8, "highest_NQR_line_MHz": 10.6}, "Te": {"Vzz_1e21_V_per_m2": 10.0, "asymmetry": 0.0}, "S": {"Vzz_1e21_V_per_m2": -3.64, "asymmetry": 0.0, "isotope": "33S", "quadrupole_coupling_size_MHz": 6.1, "highest_NQR_line_MHz": 3.05}}}, "structure": {"cell": {"a": 4.406, "c": 6.179}, "sites": [["Hg", "2g", 0, 0.5, 0.278], ["Te", "1a", 0, 0, 0], ["S", "1c", 0.5, 0.5, 0.5]], "relaxed_in": "r²SCAN+rVV10", "starting_structure": "a calculated one from the Open Quantum Materials Database"}, "ground_state": {"method": "r²SCAN+rVV10", "program": "dft", "energy_above_hull_meV_per_atom": 53, "magnetic_order": "none"}, "notes_on_the_results": {"notes": ["At Te and S, a coarser mesh of k-points may change the gradient by up to a quarter, or by 0.04 × 10²¹ V/m² where it is small.", "The remaining notes are on the crystal's structure and ground state.", "Another structure of this formula, one from Alexandria in space group I-42d, lies 18 meV per atom below the crystal.", "The ground state's bands, in r²SCAN+rVV10, touch or overlap only slightly, and that functional can close a real gap."]}, "run_times": {"this_property": ["r²SCAN+rVV10 single point with electric field gradients (4 atoms, 8,424 k-points): 3.2 min on 4 vCPUs (Intel Xeon).", "r²SCAN+rVV10 single point with electric field gradients on a coarser k-mesh as a check (4 atoms, 3,380 k-points): 59 s on 4 vCPUs (Intel Xeon).", "Together these used 17 vCPU-minutes."]}}